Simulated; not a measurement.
{"formula": "Rb3Re2NCl10", "space_group": "I4/mmm", "property": "Bader charges", "method": {"name": "r²SCAN+rVV10, with Bader's analysis of the density", "program": "our DFT code", "known_error": "In our tests on over 100 crystals, our DFT code's and VASP's mean charges of an element differed by 0.01 e in the median, and by about 0.3 e at most, in perchlorates, where our DFT code's match a calculation with all the electrons."}, "notes": ["Sites are numbered by element in the order of the structure's list, and are given only where an element's atoms differ by 0.05 e or more.", "A Bader charge is not an oxidation state: in a salt it's usually smaller, and in an alloy it also counts how the atoms share the space.", "Our own script averages the atoms' charges, and gives any maximum of the density on a bond between two like atoms of a non-metal or metalloid to those atoms.", "The values leave out spin–orbit coupling.", "The remaining notes are on the crystal's structure and ground state.", "Without a U, the gap in r²SCAN+rVV10 of a compound with moments on an open d shell can be several times too narrow.", "With spin–orbit coupling a gap in r²SCAN+rVV10 is usually too narrow, so it needn't be nearer the real one than the gap without.", "The magnetic orders were compared without spin–orbit coupling, which is strong on Re, and can change which is lowest.", "r²SCAN+rVV10 can choose the wrong magnetic order, or give one to a crystal that really has none."], "caution": "The crystal's structure or ground state is in some doubt; see the notes after the results.", "values": {"mean_charges_e": {"Rb": 0.88, "Re": 2.04, "N": -0.89, "Cl": -0.58}, "charges_of_unlike_sites_e": {"Cl1": -0.66, "Cl2": -0.57}, "mean_basin_volumes_Å3": {"Rb": 26.8, "Re": 12.4, "N": 13.9, "Cl": 30.1}}, "structure": {"cell": {"a": 7.084, "c": 17.338}, "sites": [["Rb", "2a", 0, 0, 0], ["Rb", "4d", 0, 0.5, 0.25], ["Re", "4e", 0, 0, 0.3964], ["N", "2b", 0, 0, 0.5], ["Cl", "4e", 0, 0, 0.2545], ["Cl", "16m", 0.2345, 0.2345, 0.3877]], "relaxed_in": "r²SCAN+rVV10", "starting_structure": "a calculated one, made by putting other elements into a structure from the Materials Project or the Crystallography Open Database and relaxing it with the learned potential PET-OMat"}, "ground_state": {"method": "r²SCAN+rVV10", "program": "our DFT code", "energy_above_hull_meV_per_atom": 10, "magnetic_order": "antiferromagnetic"}, "notes_on_the_results": {"notes": ["The basins leave out 3% of the cell, where the density is under 0.001 electrons per bohr³.", "The remaining notes are on the crystal's structure and ground state.", "The ground state's band edges weren't searched for again with spin–orbit coupling, so its gap with that may be too wide."]}, "run_times": {"this_property": ["Our DFT code, r²SCAN+rVV10 single point with Bader charges (32 atoms, 64 k-points, spin-polarised): 1.9 min on 16 vCPUs (Intel Xeon)."]}}